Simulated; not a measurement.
{"formula": "Ba2InO3Br", "space_group": "P4/nmm", "property": "Raman spectrum", "method": {"name": "harmonic modes at Γ, from force constants, Born charges and Raman tensors by perturbation theory in r²SCAN, with Placzek's formula for a powder's areas at 532 nm and 300 K, off resonance", "program": "The DFT code, with our own scripts for the modes, their symmetries and their areas", "known_error": "In our tests on 40 insulators, half of 110 measured Raman lines were met within 1.4%, and nine in ten within 7%; the line of largest area was the one that is measured strongest in 8 of 10 crystals (whose spectra we took from memory), and no efficiency was set against a measured one."}, "notes": ["Strongest means of largest area. Widths aren't calculated, and a narrow line may stand taller.", "Only a few kinds of bond are examined in naming a mode's motion, so it may also stretch others.", "The remaining notes are on the crystal's structure and ground state.", "The gap in r²SCAN is typically 20 to 30% too narrow, by our tests."], "caution": "Some of these results are doubtful; see the notes after them.", "structure": {"origin_choice": 2, "cell": {"a": 4.26, "c": 15.612}, "sites": [["Ba", "2c", 0.25, 0.25, 0.0912], ["Ba", "2c", 0.25, 0.25, 0.3374], ["In", "2c", 0.25, 0.25, 0.7947], ["O", "2c", 0.25, 0.25, 0.9284], ["O", "4f", 0.75, 0.25, 0.2277], ["Br", "2c", 0.25, 0.25, 0.5779]], "relaxed_in": "r²SCAN", "starting_structure": "a calculated one from the Materials Project"}, "values": {"lines_allowed_by_symmetry": 14, "strongest_line_cm-1": 68, "strongest_line_percent_of_area": 47, "strongest_line_efficiency_1e-9_per_cm_per_sr": 120, "total_efficiency_1e-9_per_cm_per_sr": 260, "lines": [{"frequency_cm-1": 38, "symmetry": "Eg", "area_percent_of_strongest": null, "kinetic_energy_and_motion": "Ba 54%, In 23%, Br 16%"}, {"frequency_cm-1": 64, "symmetry": "Eg", "area_percent_of_strongest": 2, "kinetic_energy_and_motion": "Ba 85%"}, {"frequency_cm-1": 68, "symmetry": "A1g", "area_percent_of_strongest": 100, "kinetic_energy_and_motion": "Ba 51%, Br 32%"}, {"frequency_cm-1": 105, "symmetry": "Eg", "area_percent_of_strongest": "<1", "kinetic_energy_and_motion": "In 38%, Br 32%, O 25%"}, {"frequency_cm-1": 117, "symmetry": "A1g", "area_percent_of_strongest": 18, "kinetic_energy_and_motion": "Br 52%, In 37%"}, {"frequency_cm-1": 133, "symmetry": "A1g", "area_percent_of_strongest": 15, "kinetic_energy_and_motion": "Ba 63%, In 26%"}, {"frequency_cm-1": 134, "symmetry": "Eg", "area_percent_of_strongest": "<1", "kinetic_energy_and_motion": "Ba 45%, Br 44%"}, {"frequency_cm-1": 153, "symmetry": "A1g", "area_percent_of_strongest": 1, "kinetic_energy_and_motion": "Ba 78%"}, {"frequency_cm-1": 175, "symmetry": "Eg", "area_percent_of_strongest": "<1", "kinetic_energy_and_motion": "O 72%, In 18%"}, {"frequency_cm-1": 210, "symmetry": "B1g", "area_percent_of_strongest": 5, "kinetic_energy_and_motion": "O 100%"}, {"frequency_cm-1": 247, "symmetry": "Eg", "area_percent_of_strongest": 7, "kinetic_energy_and_motion": "O 89%"}, {"frequency_cm-1": 390, "symmetry": "A1g", "area_percent_of_strongest": 6, "kinetic_energy_and_motion": "O 92%"}, {"frequency_cm-1": 512, "symmetry": "Eg", "area_percent_of_strongest": "<1", "kinetic_energy_and_motion": "O 95%; stretches In–O"}, {"frequency_cm-1": 554, "symmetry": "A1g", "area_percent_of_strongest": 59, "kinetic_energy_and_motion": "O 93%; stretches In–O"}], "optical_modes_by_where_symmetry_allows_them": {"Raman": "6A1g + B1g + 7Eg", "infrared": "5A2u + 6Eu", "neither Raman nor infrared": "B2u"}, "mean_electronic_permittivity": 3.97}, "ground_state": {"method": "r²SCAN", "program": "dft", "energy_above_hull_meV_per_atom": 0, "magnetic_order": "none"}, "notes_on_the_results": {"notes": ["Its lines under 50 cm⁻¹ aren't counted among the strongest, in the shares or in the efficiencies. They lie close to the laser's own line, and their areas go nearly as the inverse square of an unsure frequency. As calculated, and in percent of the strongest line above 50 cm⁻¹, the area is 19 at 38 cm⁻¹.", "In the vibration at 68 cm⁻¹, with the largest move of an atom taken as 0.1 Å, the first-order changes of length include 0.00 to +0.02 Å for In–O (2.09 to 2.16 Å long, and changing most at 2.09), 0.00 to +0.06 Å for Ba–O (2.54 to 3.03 Å long, and changing most at 2.54) and −0.19 to 0.00 Å for Ba–Br (3.29 to 3.75 Å long, and changing most at 3.75).", "For the three strongest lines above 50 cm⁻¹, the sites with at least 15% of the kinetic energy are: Ba2 (48%) and Br (32%) in the A1g line at 68 cm⁻¹; O1 (91%) in the A1g line at 554 cm⁻¹; Br (52%) and In (37%) in the A1g line at 117 cm⁻¹. An element's sites are numbered in the structure's order.", "With a least direct gap of only 2.99 eV in r²SCAN, the Raman strengths are rough, and in our test a gap of 1.2 eV gave ZnO the wrong strongest line. They grow fast as a gap narrows, so any error in the gap shows in them, and a laser of 2.33 eV that is near the real gap, or above it, gives other strengths, by resonance.", "A separate calculation of its harmonic spectrum, by frozen waves, found no imaginary mode at its own wavevectors."]}, "run_times": {"this_property": ["r²SCAN DFPT Γ-point phonons, permittivity and Born charges with their ground state (14 atoms, 50 k-points, further k-points of its own for the field's response): 28 s on 16 vCPUs (AMD EPYC).", "r²SCAN DFPT Raman tensors and χ⁽²⁾ with their ground state (14 atoms, 72 k-points, further k-points of its own for the field's response): 54 s on 16 vCPUs (Intel Xeon).", "Together these used 22 vCPU-minutes."]}}